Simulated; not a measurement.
{"formula": "MgCd4Te5", "space_group": "I-4m2", "property": "point defect", "of": {"defect": "Mg on Cd's site", "site": ["Cd", "4e", 0, 0, 0.4009]}, "method": {"name": "HSE06 supercell at one k-point, with the atoms held where r²SCAN+rVV10 left them after a search in PBEsol, and corrected for its size", "program": "VASP 6.6.1, with our DFT code for the band gap and the permittivities, and pydefect 0.10.1 for the correction", "known_error": "This sort of defect wasn't checked systematically, but donors' levels deeper than 0.1 eV were 0.3 eV from measured ones on average, and anion vacancies' 0.5 eV."}, "notes": ["Charges from +2 to −2 were calculated, in a supercell of 50 atoms whose images lie 10.3 Å apart. There, at one mean-value k-point, away from Γ, VASP relaxed 17 defect structures with PBEsol, and then, with r²SCAN+rVV10, the best at each charge that the defect held. A relaxation stops, often at its first step in the second functional, once it is predicted to gain under 4 meV more in the first or 8 meV in the second, and that gain is counted. One that runs out of steps may have up to 50 meV left. The size correction (after Kumagai and Oba) uses a static permittivity of 9.6 to 9.7 by axis. Of two sites it is on the one that is lowest at a charge of 0, by 0.01 eV in PBEsol. Its other charges were started only there, and on another site its levels may differ.", "An electron that might trap itself beside it wasn't sought. Only the nearest neighbours are listed, so longer bonds may be left out.", "The remaining notes are on the crystal's structure and ground state.", "The gap in r²SCAN+rVV10 is typically 20 to 30% too narrow, by our tests.", "With spin–orbit coupling a gap in r²SCAN+rVV10 is usually too narrow, so it needn't be nearer the real one than the gap without."], "structure": {"cell": {"a": 4.602, "c": 32.477}, "sites": [["Mg", "2a", 0, 0, 0], ["Cd", "4e", 0, 0, 0.1997], ["Cd", "4e", 0, 0, 0.4009], ["Te", "2c", 0, 0.5, 0.25], ["Te", "4f", 0, 0.5, 0.0484], ["Te", "4f", 0, 0.5, 0.6494]], "relaxed_in": "r²SCAN+rVV10", "starting_structure": "a calculated one, made by putting other elements into a structure from the Materials Project or the Crystallography Open Database and relaxing it with the learned potential PET-OMat"}, "values": {"host_band_gap_eV": 1.86, "stable_charges": [0], "transition_levels": []}, "ground_state": {"method": "r²SCAN+rVV10", "program": "our DFT code", "energy_above_hull_meV_per_atom": 1, "magnetic_order": "none"}, "notes_on_the_results": {"notes": ["VASP then ran HSE06 on one of the defect's structures and on the perfect cell, with the atoms held. Those are the states that were stable in r²SCAN or might become so, and the hybrid hasn't tested any other charge. The valence-band top is the perfect cell's highest level, moved by r²SCAN's step from its k-point to the true top, and the gap of 1.9 eV is HSE06's by our DFT code. These values leave out spin–orbit coupling, which narrows the ground state's gap by 0.25 eV.", "The defect is neutral at every Fermi level, with no level found in the gap. No positive state was found to be stable in the gap. No negative state was found to be stable in the gap.", "Counting from the valence-band top, the study from r²SCAN+rVV10's energies, in the same gap, has no level in the gap.", "At a charge of 0, it has 4 Te at 2.80 Å, where Cd had 4 Te at 2.83 Å."]}, "run_times": {"this_property": ["Our DFT code, r²SCAN single point, 2 runs (10 atoms): 7 s (25 k-points) and 15 s (128 k-points) on 4 vCPUs (Intel Xeon Platinum 8488C).", "Our DFT code, r²SCAN single point with band energies, 3 runs (10 atoms): from 10 s (25 k-points, bands at 3 k-points) to 24 s (25 k-points, bands at 49 k-points) on 4 vCPUs, summing to 45 s.", "Our DFT code, HSE06 single point (10 atoms, 25 k-points): 37 s on 16 vCPUs (AMD EPYC).", "Our DFT code, r²SCAN DFPT Γ-point phonons, permittivity and Born charges with their ground state (10 atoms, 49 k-points, 200-point k-mesh for the density and further k-points of its own for the field's response): 3.2 min on 4 vCPUs (AMD EPYC 9R45).", "pydefect, finite-size charge corrections, 14 runs: 2 to 3 s each on 4 vCPUs (Intel Xeon), summing to 32 s.", "Its runs, timed or not, include those on the perfect crystal, and the semilocal search for the defect's structures."]}}